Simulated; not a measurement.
{"step": "CoCl* → Co* + Cl*", "face": "CoSi(100)", "about": "Part of a network of reactions for the thermal atomic layer deposition of CoSi on itself. The slab was cut from the crystal at rev-vdW-DF2's lattice (a = 4.419 Å), and is 7.5 Å thick, with its lowest 50% of atoms held and Co and Si outermost. In rev-vdW-DF2 it had the lowest surface energy, by only 1 to 3%, of 29 endings of 6 low-index faces that aren't polar, each in its smallest cell, at chemical potentials midway between those of the film's equilibria with its two neighbouring solids. In rev-vdW-DF2's tests of this slab with Cl, CO and an adatom, a finer k-mesh than the energies' moved an energy of adsorption by up to 0.008 eV (0.5%), a wider cell (where the site was the same) by 0.005 eV (0.3%), and more held layers by 0.01 eV (0.7%), where the percentages are of those energies' mean size. The clean slab has no moment in rev-vdW-DF2, but r²SCAN+rVV10 has a magnetic state that is 20 meV an atom lower, which isn't used.", "method": "Plane-wave PAW DFT in our DFT code. rev-vdW-DF2 made the structures and vibrations, from starts that learned potentials proposed, and r²SCAN+rVV10, optB88-vdW and RPBE are single points on those structures. optB88-vdW is close kin to rev-vdW-DF2, so their agreement shows little, and RPBE has no dispersion, so it binds large fragments too weakly. A star marks what is adsorbed. Each fragment is alone in its cell on a clean face, where a film that grows is crowded and rough. Energies are electronic, with no zero-point energy unless they say so. The slab is Co48Si48, with its lowest 48 atoms held, in a cell of 1.17 nm² by 22.5 Å, with a dipole correction. Its k-mesh is 2×2 shifted for structures and 3×3 for energies, which are extrapolated from a Gaussian smearing of 0.2 eV. Each energy had a search for lower electronic states. rev-vdW-DF2's also tested for a magnet, and the other methods have spin only where it found one. Wavenumbers are with the slab held still, so by the reduced mass the stretch of a bond to one of its atoms is too low, by up to about half where that atom is much the lighter. Reactants and products are each at their lowest found, and apart, from runs that aren't among those timed here. Atoms count as bonded within 1.22 times the sum of their covalent radii plus 0.1 Å, and hollows of different stacking aren't told apart.", "search": "The learned potential PET-MAD began 18 scans and 40 guesses with the bonds half made, and refined the lowest, which it also tried at 24 other places. Another learned potential climbed from 32 copies of the lowest tops. DFT tried 3 of the lowest paths, and a lower one may exist. Moves between sites and conformers are taken to be faster than the step. One calculator jumped between all these structures, which is the likely cause of any warning on its trajectory's energy.", "known_errors": ["Against 15 barriers of small molecules on Ru, Rh, Ir and NiAl, derived from measurements (three are those of functionals that match molecular beams, one of them RPBE), the mean absolute error was 0.41 eV (46% of the mean size) in rev-vdW-DF2, 0.50 (55%) in r²SCAN+rVV10, 0.35 (39%) in optB88-vdW and 0.16 (18%) in RPBE. On average rev-vdW-DF2 put the 7 from the gas 0.56 eV (77%) too low, the 5 splittings on the surface 0.29 eV (31%) too low and the 3 recombinations 0.28 eV (22%) too high. In rev-vdW-DF2, 29 differences between them of over 0.2 eV (0.87 on average) were 58% off, and 86% had the right sign. So rev-vdW-DF2 missed our pass mark (0.2 eV and 25%, with differences under 50% off and 85% right in sign). RPBE met it. Trends between faces are barely tested. No measured case had a halogen, a precursor or a large ligand, or was on Mo or a silicide.", "In all 26 whole reactions that were checked against tabulated enthalpies (of metal halides, carbonyls and RuO₄), all four methods put the way from the gaseous precursor to the film too far uphill, by a mean 1.6 to 1.9 eV a molecule (47% to 57% of the mean size). Their spread doesn't show this error, and how it's shared among the steps is unknown.", "A random 162 steps were searched again on PET-MAD alone, about three times as hard and from another seed. In rev-vdW-DF2 its top was over 0.1 eV lower (about 14% of a typical barrier) in 24, and that much higher in 11. Only 10 of the lower ones were converged saddles that lead to the products, and those were at most 0.5 eV lower.", "As a test of the program alone, VASP made r²SCAN+rVV10 single points on the same structures for 1099 steps of smaller fragments without spin. Its barriers differed from our DFT code's by a mean 0.004 eV (0.6% of their mean size), and by at most 0.03."], "outcome": "The top is a saddle that was converged on DFT's forces, with a negative curvature along its mode. DFT relaxations from its two sides gave the structures before and after it. Those could stop at 0.05 eV/Å, so either may be a shelf and no true minimum.", "top_above_the_reactants_eV": {"rev-vdW-DF2": 0.8, "r²SCAN+rVV10": 0.92, "optB88-vdW": 0.79, "RPBE": 0.74, "range": "0.18 eV, 22% of their mean size (0.13 eV without RPBE)"}, "reaction_energy_eV": {"rev-vdW-DF2": 0.78, "r²SCAN+rVV10": 0.9, "optB88-vdW": 0.78, "RPBE": 0.73, "range": "0.17 eV, 21% of their mean size (0.12 eV without RPBE)", "signs": "agree"}, "rates": {"about": "By transition-state theory, at kT/h over the highest in free energy of the top and the two sides, with no tunnelling, diffusion or count of equivalent paths. Where two fragments meet, a constant is per site, and is to be multiplied by both coverages. The adsorbate's atoms vibrate harmonically on a rigid slab, with imaginary modes and those under 50 cm⁻¹ raised to that, which understates the entropy of what is loosely bound.", "°C": [200, 300, 400], "forward": {"rev-vdW-DF2_zero_point_change_to_the_top_eV": -0.01, "rev-vdW-DF2_prefactor_over_the_top_at_300_°C_per_s": "4.7e+12", "log10_rate_constant_per_s": {"rev-vdW-DF2": [4.3, 5.8, 6.8], "r²SCAN+rVV10": [3.1, 4.8, 5.9], "optB88-vdW": [4.4, 5.8, 6.9], "RPBE": [4.9, 6.3, 7.2], "range": [1.8, 1.5, 1.3], "range_without_RPBE": [1.3, 1.0, 1.0]}}, "backward": {"rev-vdW-DF2_zero_point_change_to_the_top_eV": -0.01, "rev-vdW-DF2_prefactor_over_the_top_at_300_°C_per_s": "3.2e+12", "log10_rate_constant_per_s": {"rev-vdW-DF2": [12.4, 12.4, 12.5], "r²SCAN+rVV10": [12.4, 12.5, 12.5], "optB88-vdW": [12.5, 12.5, 12.5], "RPBE": [12.5, 12.5, 12.5], "range": [0.1, 0.1, 0.0], "range_without_RPBE": [0.1, 0.1, 0.0]}}}, "in_rev-vdW-DF2": {"apart": {"CoCl*": "Co to 3 Co and 2 Si; Cl to 1 Co", "Co*": "Co to 3 Co and 2 Si", "Cl*": "Cl to 1 Co and 1 Si"}, "along_the_path": {"before": {"eV_against_the_top_on_the_structures_mesh": -0.8, "parting_Co1–Cl2_Å": 2.2, "bonded": "Co to 3 Co and 2 Si; Cl to 1 Co"}, "top": {"eV_against_the_top_on_the_structures_mesh": 0.0, "parting_Co1–Cl2_Å": 3.19, "bonded": "Co to 3 Co and 2 Si; Cl to 1 Co and 1 Si"}, "after": {"eV_against_the_top_on_the_structures_mesh": -0.07, "parting_Co1–Cl2_Å": 3.69, "bonded": "Co to 3 Co and 2 Si; Cl to 1 Co and 1 Si"}}, "at_the_top": {"bonds_to_the_slab_Å": {"Co1–Si(s)": [2.17, 2.21], "Co1–Co(s)": [2.5, 2.57, 2.62], "Cl2–Co(s)": [2.27], "Cl2–Si(s)": [2.58]}, "bader_charge_e": -0.73, "bader_charges_e": {"Co1": -0.17, "Cl2": -0.56}, "work_function_eV": {"clean": 4.79, "with_it": 4.92}, "d_band_centre_of_the_bonded_atoms_when_clean_eV": -1.15, "moment_of_the_cell_μB": 1.93, "largest_move_of_a_slab_atom_Å": 0.23, "wavenumbers_cm-1": "98i 78 95 184 228 239", "structure_Å": "Co1 0.00 0.00 1.08; Cl2 -0.47 -2.98 2.12; Co(s) -1.54 0.25 -0.87; Si(s) 0.65 -0.76 -0.85; Si(s) 0.08 1.98 0.11; Co(s) -0.90 -2.22 0.02; Co(s) 2.19 0.81 0.00; Si(s) 0.13 -4.37 0.03"}}, "doubts": ["Some of these results are doubtful; see the notes after them."], "notes_on_the_results": {"doubts": ["CoCl* has a moment, but r²SCAN+rVV10 would make the whole slab a magnet. So that method ran without spin, and its energy includes rev-vdW-DF2's change with spin, of -0.07 eV.", "Co* has a moment, but r²SCAN+rVV10 would make the whole slab a magnet. So that method ran without spin, and its energy includes rev-vdW-DF2's change with spin, of -0.08 eV.", "The top has a moment, but r²SCAN+rVV10 would make the whole slab a magnet. So that method ran without spin, and its energy includes rev-vdW-DF2's change with spin, of -0.11 eV."]}, "run_times": ["a search for a fragment's poses with the learned potential PET-MAD (98 atoms): 263 s on 16 vCPUs (AMD EPYC).", "a search for a step's saddles with the learned potential PET-MAD (98 atoms): 1,369 s on 16 vCPUs (AMD EPYC).", "rev-vdW-DF2 search for a saddle and its ends in our DFT code, with the learned potential PET-MAD choosing the steps (98 atoms): 2,009 s on 16 vCPUs (AMD EPYC).", "rev-vdW-DF2 relaxation of a slab in our DFT code (96 atoms): 26 s on 16 vCPUs (AMD EPYC).", "rev-vdW-DF2 single point on a slab in our DFT code, with a search for lower electronic states, 4 runs (96 to 98 atoms): 20 to 580 s each on 16 vCPUs (AMD EPYC).", "r²SCAN+rVV10 single point on a slab in our DFT code, with a search for lower electronic states, 2 runs (96 to 98 atoms): 140 to 198 s each on 16 vCPUs (AMD EPYC).", "optB88-vdW single point on a slab in our DFT code, with a search for lower electronic states, 2 runs (96 to 98 atoms): 38 to 1,118 s each on 16 vCPUs (AMD EPYC).", "RPBE single point on a slab in our DFT code, with a search for lower electronic states, 2 runs (96 to 98 atoms): 33 to 997 s each on 16 vCPUs (AMD EPYC).", "searches for saddles and their ends with a learned potential, and not DFT (98 atoms): 6 s on one shared H100.", "rev-vdW-DF2 force constants of an adsorbate by finite differences in our DFT code (98 atoms): 491 s on 16 vCPUs (AMD EPYC)."]}